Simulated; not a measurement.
{"material": "amorphous SiO₂/largely crystalline HfO₂ with an oxide layer of 75% Al and 25% Ac", "family": "dipole layers between amorphous silica and largely crystalline hafnia", "design": {"dopant": "Ac", "codopant": "Al", "share": 75}, "added_cations_1e14_per_cm2": {"Ac": 1.81, "Al": 5.44}, "method": "Learned potentials made this structure. NEP89 quenched the two films, and PET-MAD relaxed them, and then, with every mass set to 25 u, melted the middle of the stack at 5000 K, held it at 3200 K for 4.5 ps, cooled it to 1400 K in 9 ps and then to 100 K, and relaxed it. r²SCAN at 500 eV (PAW, Γ point, dipole correction) then relaxed it for up to 12 steps, towards 0.12 eV/Å. Atoms tagged 0 stayed where the potentials put them, and those tagged 2 moved as one body. The undoped stacks' and crystalline oxides' values were calculated beforehand in the DFT code, with the same PAW files. A threshold shift is the vacuum step of a blank, which is the same stack with a layer of HfO₂, less this stack's.", "check_against_measurements": "This method missed its check: for six elements, differences between mean shifts were 0.32 V off, where 0.25 was allowed and predicting no change gives 0.44. That supports a large change's direction, and not its size. The other quantities are unchecked. No measured shift was compared for Ac. Measured with Al alone, in other stacks: +40 mV for each 10¹⁴/cm² (Suarez-Segovia et al., IEEE Electron Device Letters), and +0.12 V for 0.56 nm of its oxide (Zheng et al., IEEE Transactions on Electron Devices, 2022).", "limits": "There is no silicon channel, gate metal or fixed charge, and the layer was put at the interface by hand. The potentials have no explicit long-range electrostatics. PET-MAD's energies favour large dipoles more than r²SCAN's do, so it probably exaggerates differences between layers. The slab's free faces can set its gap. The melt's height is fixed by an assumed volume for each oxide, which the added thickness mostly repeats.", "note": "This is one small glass. Its step scatters from glass to glass by 0.6 to 1.2 V, depending on the layer, so only the mean of many is a prediction. A state's shares are as the DFT code divides it among the atoms, and another division would give other shares.", "zero_of_the_shifts": "The blank only adds HfO₂ to HfO₂, which should shift nothing, yet its vacuum step lies 0.26 ± 0.05 V from that of the stack with no layer, for an unknown cause. So the zero of these shifts is unsure by about that much, and those from the blank were mostly more negative than the measured ones. This layer's mean shift is negative from the blank and positive from the stack with no layer, so the calculation doesn't show which way it moves a threshold.", "threshold_shift_of_all_cells_V": {"mean": -0.082, "standard_error": 0.082, "cells": 128, "mean_from_the_stack_with_no_layer": 0.183}, "r2SCAN": {"vacuum_step_hafnia_less_silica_eV": -2.257, "slab_gap_eV": 3.315, "highest_filled_state_shares": {"O": 0.95, "Si": 0.02, "Hf": 0.0, "Al": 0.01, "Ac": 0.01}, "lowest_empty_state_shares": {"O": 0.39, "Si": 0.0, "Hf": 0.61, "Al": 0.0, "Ac": 0.0}, "threshold_shift_V": 1.028, "largest_force_left_eV_per_angstrom": 0.438, "dopants": {"Ac": {"effective_coordination_number": 5.5, "oxygen_bond_angstrom": 2.534, "share_of_its_oxygens_on_Si": 0.64, "share_of_its_oxygens_on_Hf": 0.36}, "Al": {"effective_coordination_number": 3.89, "oxygen_bond_angstrom": 1.751, "share_of_its_oxygens_on_Si": 0.37, "share_of_its_oxygens_on_Hf": 0.47}}, "Si_O_Si_bridges": 42, "oxygens_on_one_Si": 12, "O_O_bonds": 0}, "structure_from_the_learned_potentials": {"cell_angstrom": [10.5, 10.5, 29.0], "elements": "O Si O O Si Si O O O O O Si O Si O Si O O Si O O O O Si Si O Si O Si O Si O O O Si Si O O Si O O O Si O Si O Si Si Si O O O Si Si O O O Si O O O O O O O Si O O O O O O O O O Hf Hf O O O O O O O O Hf O O O O O O O Hf O O O O O O Hf Hf O O O O Hf O Hf Hf O O O Hf Hf O O O O Hf O O O Hf O Hf O O O Hf Hf Hf O Hf O Hf O Hf Hf Hf Hf O O Hf O O O Al Al Al Ac Al O O O Al Ac Al O O O O O O", "tags": "10000011001001100010110110111100101010111001000100110000111000100000101021221112222212211222121221111221111112211112122111212222222222111122111111111111111111111111", "positions_angstrom": [[8.262, 9.48, 9.723], [5.124, 1.172, 6.304], [5.323, 3.706, 8.642], [8.865, 1.651, 6.007], [7.66, 2.62, 6.526], [10.136, 1.412, 6.977], [10.019, 2.555, 13.097], [3.734, 0.626, 10.355], [8.237, 4.099, 6.274], [4.528, 6.225, 8.648], [6.899, 9.882, 14.424], [8.641, 9.618, 8.134], [7.549, 8.554, 5.283], [5.058, 0.895, 11.227], [2.518, 2.928, 12.252], [0.167, 6.698, 8.668], [8.772, 8.165, 7.432], [3.753, 8.69, 9.109], [2.89, 10.021, 9.51], [9.89, 0.076, 7.856], [9.655, 4.226, 10.274], [0.789, 0.335, 12.425], [0.75, 8.021, 7.872], [8.144, 9.424, 13.433], [1.563, 9.438, 12.062], [2.434, 0.303, 8.168], [7.048, 8.978, 10.672], [7.53, 8.48, 12.155], [2.215, 3.771, 10.935], [3.421, 4.413, 10.106], [5.025, 7.752, 8.693], [9.002, 6.321, 5.464], [6.047, 1.888, 10.393], [10.246, 2.674, 8.006], [8.58, 4.126, 17.29], [6.013, 2.256, 8.839], [9.992, 3.372, 17.457], [3.163, 4.462, 7.245], [10.283, 2.82, 9.672], [1.278, 4.975, 11.573], [5.89, 9.99, 11.231], [3.552, 1.296, 5.924], [1.809, 5.321, 6.943], [4.808, 1.365, 12.73], [9.44, 5.14, 6.492], [1.423, 5.681, 8.496], [2.34, 0.419, 6.558], [10.25, 5.472, 11.164], [8.935, 7.883, 5.824], [7.305, 10.165, 7.41], [1.665, 9.495, 10.406], [2.524, 3.114, 17.745], [4.047, 4.688, 8.637], [1.264, 8.144, 6.323], [5.156, 1.198, 7.942], [0.493, 4.634, 6.222], [6.19, 7.86, 9.85], [9.947, 1.216, 12.208], [9.702, 1.613, 10.604], [9.471, 5.82, 7.97], [0.996, 1.225, 6.152], [10.416, 8.448, 5.419], [0.755, 8.152, 12.555], [2.024, 6.709, 6.076], [6.22, 2.295, 5.814], [6.49, 9.203, 6.361], [7.465, 2.416, 8.13], [5.609, 8.139, 7.217], [10.273, 6.811, 10.216], [2.268, 9.375, 6.036], [1.383, 2.879, 9.896], [5.518, 10.246, 5.627], [4.432, 5.066, 23.667], [0.594, 1.685, 20.072], [6.917, 10.315, 21.9], [8.392, 3.315, 23.287], [6.221, 7.017, 19.185], [4.311, 7.138, 18.482], [9.07, 8.4, 14.224], [1.667, 3.312, 21.901], [4.434, 8.564, 23.664], [6.914, 3.316, 21.904], [9.639, 3.324, 21.699], [4.435, 1.565, 23.664], [4.188, 4.104, 13.848], [5.802, 5.066, 22.194], [4.392, 10.317, 21.707], [2.89, 9.1, 19.445], [1.461, 0.456, 17.442], [1.667, 6.812, 21.903], [1.992, 1.56, 23.714], [9.687, 1.567, 23.653], [3.017, 1.251, 19.794], [0.553, 5.062, 22.186], [5.185, 1.858, 15.886], [7.246, 8.566, 23.715], [1.991, 5.06, 23.716], [5.878, 1.442, 20.113], [0.666, 8.176, 19.99], [8.392, 2.01, 19.687], [5.958, 0.006, 16.225], [0.556, 8.561, 22.184], [4.388, 6.817, 21.709], [0.223, 5.11, 20.042], [4.297, 0.212, 17.554], [6.185, 6.47, 14.39], [2.887, 1.51, 16.697], [5.03, 3.246, 18.462], [3.413, 7.774, 16.62], [0.557, 1.561, 22.183], [7.247, 1.564, 23.714], [1.922, 6.604, 17.761], [6.777, 7.04, 17.348], [8.033, 10.233, 19.573], [10.032, 3.238, 19.504], [1.992, 8.563, 23.715], [8.061, 8.07, 19.684], [6.916, 6.815, 21.905], [1.669, 10.313, 21.898], [6.783, 3.243, 19.539], [2.913, 5.071, 20.057], [8.387, 4.733, 18.862], [9.685, 5.068, 23.66], [3.34, 3.252, 19.55], [9.687, 8.564, 23.655], [8.393, 6.813, 23.288], [4.387, 3.32, 21.709], [9.639, 6.816, 21.699], [7.245, 5.065, 23.717], [3.137, 3.311, 23.293], [8.393, 10.314, 23.285], [5.804, 1.564, 22.193], [9.642, 10.316, 21.699], [3.139, 10.311, 23.29], [5.725, 8.819, 20.074], [2.576, 6.946, 19.599], [6.972, 10.341, 17.9], [9.671, 6.882, 19.445], [3.139, 6.811, 23.293], [5.805, 8.566, 22.192], [4.47, 10.38, 19.532], [6.086, 5.126, 20.079], [7.302, 3.058, 17.408], [1.19, 10.358, 19.248], [0.422, 6.325, 14.967], [9.744, 10.128, 18.832], [8.715, 0.247, 12.701], [3.705, 2.494, 13.484], [10.232, 7.248, 13.598], [5.654, 3.256, 16.797], [0.904, 4.009, 14.128], [4.781, 5.399, 14.72], [2.563, 2.1, 14.829], [4.708, 9.064, 15.689], [9.662, 5.835, 12.613], [0.658, 7.159, 16.512], [4.963, 8.417, 13.388], [6.946, 6.066, 15.93], [3.586, 6.627, 15.051], [3.055, 9.379, 12.663], [8.366, 5.042, 16.017], [1.719, 8.518, 16.149], [5.57, 4.847, 16.199], [9.796, 7.066, 17.558]]}, "structure_after_r2SCAN": {"cell_angstrom": [10.5, 10.5, 29.0], "elements": "O Si O O Si Si O O O O O Si O Si O Si O O Si O O O O Si Si O Si O Si O Si O O O Si Si O O Si O O O Si O Si O Si Si Si O O O Si Si O O O Si O O O O O O O Si O O O O O O O O O Hf Hf O O O O O O O O Hf O O O O O O O Hf O O O O O O Hf Hf O O O O Hf O Hf Hf O O O Hf Hf O O O O Hf O O O Hf O Hf O O O Hf Hf Hf O Hf O Hf O Hf Hf Hf Hf O O Hf O O O Al Al Al Ac Al O O O Al Ac Al O O O O O O", "tags": "10000011001001100010110110111100101010111001000100110000111000100000101021221112222212211222121221111221111112211112122111212222222222111122111111111111111111111111", "positions_angstrom": [[8.328, 9.464, 9.714], [5.124, 1.172, 6.304], [5.323, 3.706, 8.642], [8.865, 1.651, 6.007], [7.66, 2.62, 6.526], [10.136, 1.412, 6.977], [10.009, 2.426, 13.018], [3.747, 0.574, 10.343], [8.237, 4.099, 6.274], [4.528, 6.225, 8.648], [7.044, 9.83, 14.193], [8.641, 9.618, 8.134], [7.549, 8.554, 5.283], [5.081, 0.824, 11.201], [2.632, 3.047, 12.342], [0.167, 6.698, 8.668], [8.772, 8.165, 7.432], [3.753, 8.69, 9.109], [2.878, 10.007, 9.489], [9.89, 0.076, 7.856], [9.66, 4.157, 10.252], [0.949, 0.354, 12.355], [0.75, 8.021, 7.872], [8.28, 9.252, 13.298], [1.567, 9.39, 11.959], [2.434, 0.303, 8.168], [7.117, 8.918, 10.609], [7.623, 8.35, 12.04], [2.242, 3.776, 10.97], [3.419, 4.417, 10.101], [5.025, 7.752, 8.693], [9.002, 6.321, 5.464], [6.013, 1.89, 10.396], [10.246, 2.674, 8.006], [8.936, 4.077, 16.875], [6.013, 2.256, 8.839], [10.346, 3.292, 16.861], [3.163, 4.462, 7.245], [10.319, 2.769, 9.666], [1.272, 4.971, 11.538], [5.991, 9.965, 11.143], [3.552, 1.296, 5.924], [1.809, 5.321, 6.943], [4.774, 1.16, 12.723], [9.44, 5.14, 6.492], [1.423, 5.681, 8.496], [2.34, 0.419, 6.558], [10.235, 5.413, 11.129], [8.935, 7.883, 5.824], [7.305, 10.165, 7.41], [1.613, 9.47, 10.31], [2.345, 3.08, 17.982], [4.047, 4.688, 8.637], [1.264, 8.144, 6.323], [5.156, 1.198, 7.942], [0.493, 4.634, 6.222], [6.218, 7.828, 9.811], [10.038, 1.114, 12.118], [9.745, 1.517, 10.531], [9.471, 5.82, 7.97], [0.996, 1.225, 6.152], [10.416, 8.448, 5.419], [0.636, 8.19, 12.426], [2.024, 6.709, 6.076], [6.22, 2.295, 5.814], [6.49, 9.203, 6.361], [7.465, 2.416, 8.13], [5.609, 8.139, 7.217], [10.242, 6.77, 10.208], [2.268, 9.375, 6.036], [1.409, 2.823, 9.978], [5.518, 10.246, 5.627], [4.873, 4.926, 23.283], [0.968, 1.469, 19.72], [7.358, 10.174, 21.516], [8.833, 3.175, 22.902], [6.611, 6.87, 18.822], [4.706, 6.937, 18.168], [9.094, 8.208, 14.196], [2.108, 3.172, 21.517], [4.876, 8.424, 23.28], [7.355, 3.176, 21.52], [10.08, 3.183, 21.315], [4.876, 1.424, 23.28], [4.942, 3.913, 13.436], [6.243, 4.926, 21.81], [4.833, 10.177, 21.323], [3.306, 8.96, 19.068], [1.852, 0.438, 17.1], [2.108, 6.671, 21.519], [2.433, 1.42, 23.33], [10.128, 1.427, 23.269], [3.47, 1.133, 19.469], [0.994, 4.922, 21.802], [5.507, 1.796, 15.555], [7.687, 8.426, 23.331], [2.432, 4.919, 23.332], [6.32, 1.338, 19.729], [1.069, 8.032, 19.628], [8.891, 1.947, 19.17], [6.202, -0.075, 15.941], [0.998, 8.421, 21.799], [4.829, 6.677, 21.324], [0.701, 4.966, 19.652], [4.597, 0.215, 17.251], [6.536, 6.472, 14.041], [3.238, 1.699, 16.714], [5.241, 3.09, 18.009], [3.823, 7.488, 16.3], [0.998, 1.421, 21.799], [7.688, 1.424, 23.33], [2.282, 6.378, 17.447], [7.224, 6.96, 17.026], [8.467, 10.1, 19.169], [10.677, 3.107, 18.908], [2.433, 8.423, 23.33], [8.472, 7.947, 19.362], [7.357, 6.674, 21.52], [2.11, 10.172, 21.514], [7.224, 3.061, 19.09], [3.399, 5.014, 19.883], [8.898, 4.653, 18.44], [10.126, 4.927, 23.276], [3.762, 3.188, 19.421], [10.128, 8.423, 23.271], [8.834, 6.673, 22.903], [4.828, 3.18, 21.325], [10.081, 6.676, 21.314], [7.686, 4.924, 23.333], [3.578, 3.171, 22.909], [8.834, 10.173, 22.9], [6.245, 1.424, 21.808], [10.084, 10.175, 21.314], [3.58, 10.171, 22.906], [6.122, 8.673, 19.704], [2.95, 6.807, 19.255], [7.288, 10.239, 17.587], [10.048, 6.705, 19.077], [3.58, 6.671, 22.909], [6.246, 8.425, 21.808], [4.88, 10.241, 19.159], [6.534, 4.938, 19.672], [7.641, 3.034, 17.012], [1.577, 10.192, 18.859], [0.714, 6.306, 14.727], [10.151, 9.959, 18.396], [8.911, 0.03, 12.566], [3.939, 2.532, 13.429], [10.298, 7.152, 13.481], [6.005, 3.225, 16.369], [0.815, 3.904, 14.142], [5.228, 5.298, 14.304], [2.887, 2.414, 14.918], [5.022, 8.885, 15.534], [9.64, 5.749, 12.578], [1.052, 7.103, 16.238], [5.056, 8.348, 13.127], [7.339, 6.089, 15.537], [3.921, 6.423, 14.66], [3.06, 9.188, 12.496], [8.73, 5.003, 15.605], [2.177, 8.401, 15.962], [5.946, 4.853, 15.871], [10.167, 7.066, 17.232]]}, "run_times": ["melt and quench of 2 cells with the learned potential PET-MAD, 64 runs (164 atoms): 2,962 to 7,570 s each on 4 vCPUs (AMD EPYC).", "r²SCAN relaxation, 128 runs (164 atoms): 256 to 1,338 s each on 16 vCPUs (AMD EPYC, Intel Xeon).", "HSE06 single point, 4 runs (164 atoms): 573 to 1,251 s each on 16 vCPUs (AMD EPYC, Intel Xeon)."]}